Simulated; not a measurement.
{"formula": "Ba2Zn3In", "space_group": "Fmmm", "property": "relaxed structure and formation energy", "method": {"name": "r²SCAN", "program": "dft", "known_error": "On alloys and other crystals with few anions or none in our tests, it missed measured formation enthalpies by 0.05 eV per atom and volumes by 1.5% on average. Its competing phases and elements may have used any of our builds. Put on one zero, their energies agreed within 0.13 meV per atom in nine of ten, but about one magnetic run in fifty ended in another state."}, "notes": ["The hull is built from a list of measured and predicted phases of these elements, in the same method. Most of those were relaxed by a learned potential and then loosely by DFT, which in a few left the potential's cell as it was.", "The states at the Fermi level are averaged over about 0.1 eV.", "A label such as Ba1 counts that element's sites, in the structure's order.", "The formation energy is relative to bcc Ba, hcp Zn and tetragonal In."], "caution": "Some of these results are doubtful; see the notes after them.", "values": {"formation_energy_eV_per_atom": -0.288, "energy_above_hull_meV_per_atom": 72, "cohesive_energy_eV_per_atom": 2.1, "band_gap_eV": 0.0, "states_at_fermi_level_per_eV_per_atom": 0.89, "unenhanced_sommerfeld_coefficient_mJ_per_K2_per_mol_of_atoms": 2.09, "density_g_per_cm3": 5.33, "volume_Å3_per_atom": 30.41, "magnetic_order": "none", "dimensions_of_bonding": 3, "is_polar": false, "nearest_neighbours_Å": {"Zn–Zn": 2.67, "Zn–In": 2.73, "Ba–Zn": 3.48}, "neighbours": {"Ba1": "8 Zn (4 at 3.61 and 4 at 3.65 Å) and 4 In at 3.62 Å", "Ba2": "10 Zn (4 at 3.48, 2 at 3.50 and 4 at 3.69 Å) and 2 In at 3.67 Å", "Zn1": "2 Zn at 2.72 Å, 1 In at 2.84 Å and 6 Ba (2 at 3.50 and 4 at 3.61 Å)", "Zn2": "2 Zn at 2.67 and 2.72 Å, 1 In at 2.73 Å and 6 Ba (2 at 3.48, 2 at 3.65 and 2 at 3.69 Å)", "In": "3 Zn (2 at 2.73 and 1 at 2.84 Å) and 6 Ba (4 at 3.62 and 2 at 3.67 Å)"}, "lowest_mixture_of_other_formulas": [{"formula": "BaZn5", "space_group": "Cmcm", "share_of_atoms": 0.6, "formation_energy_eV_per_atom": -0.26, "structure_is_from": "the Materials Project"}, {"formula": "BaIn", "space_group": "Cmcm", "share_of_atoms": 0.247, "formation_energy_eV_per_atom": -0.579, "structure_is_from": "the Materials Project"}, {"formula": "Ba28In11", "space_group": "Imm2", "share_of_atoms": 0.153, "formation_energy_eV_per_atom": -0.395, "structure_is_by_analogy": true}], "energy_above_that_mixture_meV_per_atom": 72}, "structure": {"cell": {"a": 9.399, "b": 9.414, "c": 16.498}, "sites": [["Ba", "8f", 0.25, 0.25, 0.25], ["Ba", "8g", 0.2349, 0, 0], ["Zn", "8i", 0, 0, 0.1648], ["Zn", "16m", 0, 0.2486, 0.0809], ["In", "8i", 0, 0, 0.337]], "relaxed_in": "r²SCAN", "before_relaxation": {"source": "a guess, made by putting other elements into a known structure and scaling its cell", "space_group": "Fmmm", "cell": {"a": 7.569, "b": 10.448, "c": 18.1}, "sites": [["Ba", "8f", 0.25, 0.25, 0.25], ["Ba", "8g", 0.2492, 0, 0], ["Zn", "8i", 0, 0, 0.1661], ["Zn", "16m", 0, 0.249, 0.0829], ["In", "8i", 0, 0, 0.3336]]}}, "notes_on_the_results": {"notes": ["DFT reaches this structure both by itself and after a learned potential has taken the relaxation's first steps. No distortion of lower symmetry was looked for, except any that an order of spins or orbitals brings, so the crystal may be unstable against one.", "The crystal's relaxation moved far from the starting structure.", "Another structure of this formula, one from Alexandria in space group Cm, lies 9 meV per atom below the crystal. That structure has a formation energy of −0.297 eV per atom and 27.6 Å³ per atom, and is listed with 6 atoms in its primitive cell. On its own mesh of k-points, that structure's gap is zero in r²SCAN.", "No lower state came from starting with parallel spins."]}, "run_times": {"relaxation_and_ground_state": ["The learned potential PET-MAD, first guess at the structure, which DFT may not use (12 atoms): 21 s on 4 vCPUs (AMD EPYC).", "r²SCAN single point, 5 runs (12 atoms): from 16 s (32 k-points, spin-polarised) to 46 s (96 k-points, spin-polarised, light settings) on 4 vCPUs, summing to 2.5 min.", "r²SCAN single point (12 atoms, 243 k-points): 9 s on 16 vCPUs (AMD EPYC).", "r²SCAN relaxation, 2 runs (12 atoms): 15 s (128 k-points, 6 steps) and 19 s (243 k-points, 5 steps) on 16 vCPUs (AMD EPYC).", "r²SCAN relaxation, 2 runs (12 atoms): 11 s (45 k-points, 2 steps) and 37 s (48 k-points, 9 steps) on 4 vCPUs (Intel Xeon).", "r²SCAN single point with band energies (12 atoms, 147 k-points, bands at 110 k-points): 16 s on 16 vCPUs (AMD EPYC).", "Together these used 30 vCPU-minutes."]}}